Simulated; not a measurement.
{"formula": "K3Cu3Ta2S8", "space_group": "C2/c", "property": "refractive index and optical absorption", "method": {"name": "r²SCAN+rVV10 by independent particles, moved to HSE06's gap, without excitons, local fields, phonons or spin–orbit coupling", "program": "dft", "known_error": "In our tests on 54 crystals with direct gaps over 1.2 eV, it missed the refractive index measured below the gap by 3% on average, while Abbe numbers were about a quarter too high, and absorption near the edge was often only half the measured."}, "notes": ["The onsets share the error of HSE06's gap. In our tests on nine compounds of Cu with an early transition metal, HSE06 was usually too wide, by 0.3 eV on average, and in two such oxides of Ag it was within 0.25.", "Coordinates of k are in the reciprocal axes of the conventional cell.", "The remaining notes are on the crystal's structure and ground state.", "r²SCAN+rVV10 puts Cu's and Ag's filled d levels too high, so such a compound's gap is typically 0.6 to 1.1 eV too narrow, and can close."], "values": {"refractive_index_at_long_wavelengths": 2.22, "electronic_permittivity": 4.94, "refractive_index_at_589_nm": 2.35, "refractive_index_at_589_nm_by_polarisation": {"nearly perpendicular to the ab plane": 2.22, "at 7° from a": 2.36, "along b": 2.46}, "birefringence_at_long_wavelengths": 0.194, "birefringence_at_589_nm": 0.234, "abbe_number": 12, "onset_of_direct_absorption_at_1_per_μm_eV": 3.43, "onset_above_band_gap_eV": 0.23, "onset_of_direct_absorption_at_10_per_μm_eV": 3.59, "direct_absorption_at_589_nm_per_μm": 0, "efficiency_of_an_ideal_solar_cell_0.5_μm_thick_by_direct_absorption_percent": 1.5}, "structure": {"cell": {"a": 23.325, "b": 5.51, "c": 14.196, "beta": 121}, "sites": [["K", "4a", 0, 0, 0], ["K", "8f", 0.1898, 0.4669, 0.0932], ["Cu", "4e", 0, 0.7261, 0.25], ["Cu", "8f", 0.1231, 0.2217, 0.2816], ["Ta", "8f", 0.1269, 0.2785, 0.7807], ["S", "8f", 0.038, 0.4837, 0.1591], ["S", "8f", 0.0916, 0.0425, 0.8753], ["S", "8f", 0.1575, 0.0262, 0.6866], ["S", "8f", 0.2125, 0.4727, 0.3929]], "relaxed_in": "r²SCAN+rVV10", "starting_structure": "a calculated one from the Materials Project"}, "ground_state": {"method": "r²SCAN+rVV10", "program": "dft", "energy_above_hull_meV_per_atom": 0, "magnetic_order": "none"}, "notes_on_the_results": {"notes": ["Every transition is moved up by 0.84 eV, which makes the least direct gap 3.33 eV, as in HSE06. The band gap in HSE06 is 3.20 eV, and without phonons nothing is absorbed between the two.", "The transition across r²SCAN+rVV10's least direct gap, at a point near k = (0, 0.49, 0), is forbidden or nearly so: its Kane energy 2|p|²/m is under 0.01 eV. The first transition at that point whose mean Kane energy is 1 eV or more lies 1.10 eV higher.", "The polarisations' onsets lie close together: their spread, from where one reaches 1 per μm to where all do, is 0.03 eV.", "Up to 10 eV, the mean ε₂, smoothed by 0.1 eV, has peaks of 6.3 at 4.6 eV and 4.9 at 7.2 eV."]}, "run_times": {"this_property": ["HSE06 single point with band energies (32 atoms, 16 k-points, bands at 5 k-points): 47 s on 32 vCPUs (AMD EPYC).", "r²SCAN+rVV10 single point with independent-particle optics (32 atoms, 24 k-points, 321 bands, k·p interpolation between the k-points): 80 s on 16 vCPUs (AMD EPYC).", "r²SCAN+rVV10 single point with independent-particle optics (32 atoms, 24 k-points, 1 k-point for the optics, 75 empty bands): 54 s on 16 vCPUs (AMD EPYC).", "Together these used 61 vCPU-minutes."]}}